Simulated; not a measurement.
{"formula": "Ca2PbAlF9", "space_group": "P-1", "property": "effective masses", "method": {"name": "r²SCAN+rVV10 without spin–orbit coupling or phonons, as the bare bands' conductivity masses, averaged over each edge's carriers at 300 K", "program": "The DFT code and BoltzTraP2 26.3.1"}, "notes": ["A carrier's mass is the harmonic mean over directions.", "The distance to the next band is the least at one k-point, among the states within 0.1 eV of the edge.", "Spin–orbit coupling on its heavy atoms can change the masses markedly.", "Values are capped at 50 mₑ. A heavier mass is only rough, and the interpolation's noise can make it far too light.", "Coordinates of k are in the reciprocal axes of the conventional cell.", "The remaining notes are on the crystal's structure and ground state.", "Without spin–orbit coupling, the gap in r²SCAN+rVV10 of a halide of Tl or Pb is typically about 10% too narrow.", "With spin–orbit coupling a gap in r²SCAN+rVV10 is usually too narrow, so it needn't be nearer the real one than the gap without."], "caution": "Some of these results are doubtful; see the notes after them.", "values": {"electron_mass_mₑ": 1.8, "electron_masses_by_direction_mₑ": {"at 8° from [1−10]": 1.1, "at 8° from [110]": 1.3, "normal to the ab plane": "over 50"}, "electron_density_of_states_mass_mₑ": 3.8, "effective_density_of_conduction_states_at_300_K_per_cm3": 1.8e+20, "conduction_bottom_at": "zone-boundary point k = (0, 0.5, −0.5)", "distance_to_the_next_conduction_band_eV": 0.04, "hole_mass_mₑ": 5.5, "hole_masses_by_direction_mₑ": {"at 2° from [110]": 2.0, "at 2° from [1−10]": 19, "normal to the ab plane": "over 50"}, "hole_density_of_states_mass_mₑ": 9.1, "effective_density_of_valence_states_at_300_K_per_cm3": 6.9e+20, "valence_top_at": "zone-boundary point k = (0, 0.5, −0.5)", "distance_to_the_next_valence_band_eV": 0.03}, "structure": {"cell": {"a": 5.318, "b": 5.321, "c": 12.128, "alpha": 91.74, "beta": 100.88, "gamma": 91.45}, "sites": [["Ca", "2i", 0.0417, 0.2587, 0.1144], ["Ca", "2i", 0.4493, 0.2344, 0.8861], ["Pb", "2i", 0.2771, 0.7761, 0.6043], ["Al", "2i", 0.2042, 0.7074, 0.3188], ["F", "2i", 0.0415, 0.9089, 0.4018], ["F", "2i", 0.0855, 0.3915, 0.7783], ["F", "2i", 0.1538, 0.4496, 0.4053], ["F", "2i", 0.2506, 0.0108, 0.0054], ["F", "2i", 0.2516, 0.507, 0.001], ["F", "2i", 0.2547, 0.8874, 0.7897], ["F", "2i", 0.2591, 0.9518, 0.2251], ["F", "2i", 0.3732, 0.4977, 0.2351], ["F", "2i", 0.4954, 0.2029, 0.592]], "relaxed_in": "r²SCAN+rVV10", "starting_structure": "a measured one from the Crystallography Open Database"}, "ground_state": {"method": "r²SCAN+rVV10", "program": "dft", "energy_above_hull_meV_per_atom": 0, "magnetic_order": "none"}, "notes_on_the_results": {"notes": ["Electrons, whose edge lies at the zone-boundary point k = (0, 0.5, −0.5): 1.10 mₑ at 8° from [1−10], 1.30 at 8° from [110] and 250 normal to the ab plane, with a harmonic mean of 1.79. Their density-of-states mass, with all bands and valleys, is 3.78 mₑ. At the edge's own wavevector, the next band lies 0.11 eV higher. Among the states within 0.1 eV of the edge, that vertical distance falls to about 0.04 eV.", "Holes, whose edge lies at the zone-boundary point k = (0, 0.5, −0.5): 2.05 mₑ at 2° from [110], 19.4 at 2° from [1−10] and 190 normal to the ab plane, with a harmonic mean of 5.50. Their density-of-states mass, with all bands and valleys, is 9.12 mₑ. At the edge's own wavevector, the next band lies 0.11 eV lower. Among the states within 0.1 eV of the edge, that vertical distance falls to about 0.03 eV."], "on_the_method": {"known_error": "We have no test on bands as narrow as its holes', whose masses depend strongly on the functional, and whose real carriers often hop as small polarons."}}, "run_times": {"this_property": ["r²SCAN+rVV10 single point with band energies, 5 runs (26 atoms, 32 k-points): from 17 s (bands at 262 k-points) to 47 s (bands at 320 k-points) on 16 vCPUs (AMD EPYC), summing to 2.4 min.", "BoltzTraP2, band interpolation and Boltzmann transport (26 atoms, 4 bands, 611 irreducible k-points): 9 s on 4 vCPUs (AMD EPYC).", "Together these used 40 vCPU-minutes."]}}